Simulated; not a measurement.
{"formula": "Y6Pd2Si", "space_group": "P-62m", "property": "altermagnetism and spin splitting", "method": {"name": "r²SCAN", "program": "dft", "known_error": "Its classing of a given order agreed with a second analysis for all 137 antiferromagnets in our tests, so it is as sure as the calculated order and structure."}, "notes": ["The remaining notes are on the crystal's structure and ground state.", "r²SCAN can give a metal moments that are too large, or that the real one lacks, and can choose the wrong order."], "values": {"is_altermagnet": false, "largest_spin_moment_within_a_sphere_μB": 0.21}, "structure": {"cell": {"a": 7.776, "c": 4.393}, "sites": [["Y", "3f", 0.2626, 0, 0], ["Y", "3g", 0.6024, 0, 0.5], ["Pd", "2c", "1/3", "2/3", 0], ["Si", "1b", 0, 0, 0.5]], "relaxed_in": "r²SCAN", "starting_structure": "a calculated one from the Open Quantum Materials Database"}, "ground_state": {"method": "r²SCAN", "program": "dft", "energy_above_hull_meV_per_atom": 98, "magnetic_order": "antiferromagnetic"}, "notes_on_the_results": {"notes": ["In the calculated order, spins are parallel out to 4.13 Å, and opposed in all of the Y2–Y2 pairs at 4.39 Å and in none at 5.35 Å. An element's sites are numbered as they come in the structure. The real crystal's pattern can be another.", "It isn't an altermagnet, since a translation takes one spin's atoms to the other's, which makes the two spins' bands the same at every k-point. None of the orders that were searched is one."]}}